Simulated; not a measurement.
{"formula": "Sr4N2BrCl", "space_group": "P2/m", "property": "spin–orbit splittings at the band edges", "method": {"name": "r²SCAN with spin–orbit coupling", "program": "dft", "known_error": "In our tests on 11 semiconductors with no atom heavier than tellurium, r²SCAN's split-off energies were typically 5% under the measured ones (in Carrier and Wei, arXiv:cond-mat/0403409), while its gaps are usually too narrow, and its spin splittings have had only one test against measurement (Sakano et al., arXiv:1205.3005)."}, "notes": ["The bands, and so the gap, were made self-consistent with spin–orbit coupling, with no atom moved.", "The crystal has an inversion, which with time reversal keeps every level twofold, so no band's spins are split.", "Coordinates of k are in the reciprocal axes of the conventional cell.", "The remaining notes are on the crystal's structure and ground state.", "The gap in r²SCAN is typically 20 to 30% too narrow, by our tests."], "values": {"r²SCAN_gap_without_the_coupling_eV": 2.22, "r²SCAN_gap_with_the_coupling_eV": 2.21, "valence_top_at": "zone-boundary point k = (0.5, 0.5, −0.5)", "conduction_bottom_at": "zone-boundary point k = (0.5, 0.5, −0.5)", "valence_spin_splitting_meV": 0, "valence_spin_splitting_coefficient_α_eV_Å": 0, "conduction_spin_splitting_meV": 0, "conduction_spin_splitting_coefficient_α_eV_Å": 0}, "structure": {"cell": {"a": 6.772, "b": 3.912, "c": 7.537, "beta": 107.48}, "sites": [["Sr", "2m", 0.2733, 0, 0.8153], ["Sr", "2n", 0.231, 0.5, 0.187], ["N", "1a", 0, 0, 0], ["N", "1e", 0.5, 0.5, 0], ["Br", "1f", 0, 0.5, 0.5], ["Cl", "1g", 0.5, 0, 0.5]], "relaxed_in": "r²SCAN", "starting_structure": "a calculated one from the Materials Project"}, "ground_state": {"method": "r²SCAN", "program": "dft", "energy_above_hull_meV_per_atom": 4, "magnetic_order": "none"}, "notes_on_the_results": {"notes": ["Without the coupling, neither edge is a threefold level that lies clear of the other bands, so no split-off energy is given."]}, "run_times": {"this_property": ["r²SCAN+SOC single point with band energies (8 atoms, 50 k-points, with a search for the band edges over many further k-points): 13 s on 16 vCPUs (Intel Xeon)."]}}